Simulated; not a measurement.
{"formula": "Ag2BiSbSe4", "space_group": "Imma", "property": "doping limits", "method": {"name": "r²SCAN supercells of the charged native defects, at one k-point, corrected for their size, and set against HSE06's band edges", "program": "VASP 6.6.1, with our DFT code for the band edges and the permittivity, and pydefect 0.10.1 for the correction", "known_error": "Where two crystals' limits differed by 0.75 eV or more, the one with the lower value had reached the higher measured carrier density in 26 of 26 p-type pairs, mostly against three oxides, and 36 of 47 n-type ones, and in wide gaps the limits can be too hopeful by 0.7 eV or more."}, "notes": ["A limit is the Fermi level at which the first of these native defects costs nothing, and says nothing of whether a dopant dissolves or is shallow.", "The remaining notes are on the crystal's structure and ground state.", "r²SCAN puts Cu's and Ag's filled d levels too high, so such a compound's gap is typically 0.6 to 1.1 eV too narrow, and can close."], "caution": "Some of these results are doubtful; see the notes after them.", "values": {"host_band_gap_eV": 0.66, "p_type_limit_above_valence_band_eV": -0.25, "n_type_limit_below_conduction_band_eV": 0.51, "growth_for_these_limits": "the best for each doping"}, "structure": {"cell": {"a": 8.181, "b": 8.224, "c": 11.604}, "sites": [["Ag", "4a", 0, 0, 0], ["Ag", "4c", 0.25, 0.25, 0.25], ["Bi", "4b", 0, 0, 0.5], ["Sb", "4d", 0.25, 0.25, 0.75], ["Se", "8h", 0, 0.0015, 0.246], ["Se", "8i", 0.2419, 0.25, 0.0007]], "relaxed_in": "r²SCAN", "starting_structure": "a calculated one from the Alexandria database"}, "ground_state": {"method": "r²SCAN", "program": "our DFT code", "energy_above_hull_meV_per_atom": 18, "magnetic_order": "none"}, "notes_on_the_results": {"notes": ["The limits are from vacancies of Ag, Bi, Sb and Se; interstitial Ag, Bi, Sb and Se; the antisites Se on Ag, Se on Bi, Se on Sb, Ag on Se, Bi on Ag, Bi on Sb, Sb on Ag, Sb on Bi, Ag on Bi, Ag on Sb, Bi on Se and Sb on Se. Net charges are in brackets, with any spin. With its electrons paired, each is taken at its usual charges, or, if it has none, at growing charges of both signs, up to one that is too great for it, and beyond 4 only as far as its ions' full charges lead. Unpaired electrons are tried where one of those states has a level for them. A listed state needn't be the defect's stable one anywhere in the gap, and at a high charge may include carriers that the host traps beside it. The supercell has 64 atoms, and its images lie 11.6 Å apart. There, at one mean-value k-point, away from Γ, VASP relaxed 74 defect structures with PBEsol, and then, with r²SCAN, each defect's best at each charge that it held. A relaxation stops, often at its first step in the second functional, once it is predicted to gain under 4 meV more in the first or 8 meV in the second, and that gain is counted. One that runs out of steps may have up to 50 meV left. The size correction (after Kumagai and Oba) uses a static permittivity of 80 to over 200 by axis.", "Aligned by the mean electrostatic potential, HSE06's valence-band top lies 0.22 eV below r²SCAN's, and its conduction-band bottom 0.07 eV above r²SCAN's, whose gap is 0.37 eV with the supercell's settings. These values leave out spin–orbit coupling, which narrows the ground state's gap by 0.08 eV. The chemical potentials are bounded by the crystal's competing phases, calculated in our DFT code with r²SCAN at 0 K. Any lower form of its own formula is ignored. These energies put the crystal 18 meV per atom above its competing phases of other formulas, which is within the functional's error, so it is taken as level with them, which narrows the chemical potentials' range or fixes them.", "p-type limit: −0.25 eV, counted from the valence-band top into the gap, and so inside the band. Only with the Fermi level there would Bi on Ag (2+) and Sb on Ag (2+) cost nothing. By HSE06's edges that is too near the edge to tell whether p-type doping is hindered. This is with chemical potentials, counted from the elements at 0 K, of −0.18 eV for Ag, −1.02 eV for Bi, −0.70 eV for Sb and −0.04 eV for Se, in equilibrium with solid AgBiSe₂ from the Materials Project, solid AgSbSe₂ (structure by analogy), solid AgSe₂ (structure by analogy), solid Ag₂Se from the Materials Project and solid Ag₅SbSe₄ (structure by analogy). The limit depends on how stable solid AgSbSe₂, solid AgSe₂ and solid Ag₅SbSe₄ really are, for which only a predicted structure was used.", "In that growth, with the Fermi level at the valence-band top, the formation energies, in the order in which the donors would pin it, are 0.51 eV for Bi on Ag (2+), 0.52 eV for Sb on Ag (2+), 0.59 eV for Sb on Bi (2+), 0.34 eV for Sb on Bi (+, spin 1/2), 1.43 eV for Se on Ag (3+), 1.03 eV for the Se vacancy (2+), 1.78 eV for interstitial Bi (3+), 1.26 eV for Se on Ag (2+, spin 1/2), 0.72 eV for interstitial Ag (+), 3.62 eV for interstitial Sb (5+), 3.34 eV for interstitial Sb (4+, spin 1/2), 2.58 eV for interstitial Sb (3+), 0.97 eV for Se on Bi (+), 1.11 eV for Se on Sb (+), 1.23 eV for Se on Ag (+), 1.26 eV for Ag on Se (+), 2.54 eV for interstitial Bi (2+, spin 1/2), 1.44 eV for Sb on Ag (+, spin 1/2), 1.47 eV for the Se vacancy (+, spin 1/2) and 3.04 eV for interstitial Sb (2+, spin 1/2). Where a defect costs more at a greater charge, by these energies it never takes that charge with the Fermi level in the gap. Bi on Ag (2+) has 6 Se at 2.89 Å, where Ag had 6 Se at 2.85 Å.", "n-type limit: 0.51 eV, counted from the conduction-band bottom into the gap. With the Fermi level there, the Ag vacancy (−) costs nothing. This is with chemical potentials, counted from the elements at 0 K, of 0.00 eV for Ag, −0.49 eV for Bi, −0.17 eV for Sb and −0.40 eV for Se, in equilibrium with elemental Ag, solid AgBiSe₂ from the Materials Project, solid AgSbSe₂ (structure by analogy), solid Ag₂Se from the Materials Project and solid Ag₅SbSe₄ (structure by analogy).", "In that growth, with the Fermi level at the conduction-band bottom, the formation energies, in the order in which the acceptors would pin it, are −0.51 eV for the Ag vacancy (−), −0.86 eV for Ag on Bi (2−), −0.86 eV for Ag on Sb (2−), −1.07 eV for the Sb vacancy (3−), −0.98 eV for the Bi vacancy (3−), 0.71 eV for the Se vacancy (2−), 0.48 eV for Sb on Se (−), 1.74 eV for interstitial Se (2−), 1.04 eV for Ag on Se (−), 1.06 eV for the Se vacancy (−, spin 1/2), 1.14 eV for Bi on Se (−) and 2.08 eV for interstitial Se (−, spin 1/2). Around the Ag vacancy (−), its 6 nearest Se (at first 2.85 Å away) move by under 0.05 Å on average.", "Interstitial Bi (5+), interstitial Bi (4+), Ag on Se (3+), Ag on Se (2+), Bi on Ag (4+), Bi on Ag (3+), Bi on Sb (2+), Bi on Sb (+), Sb on Ag (4+) and Sb on Ag (3+) are left out, since each doesn't hold that charge here, and takes electrons from the valence band or from distant atoms. Ag on Se (3−) and Ag on Se (2−) are left out, since each doesn't hold that charge here, and gives electrons to the conduction band or to distant atoms. Whether a defect holds a charge was tested only in PBEsol or r²SCAN, so a state that is left out might be held with the Fermi level between r²SCAN's band edge and HSE06's. The p-type limit lies beyond r²SCAN's own band edge, so such a state could pin the Fermi level sooner. A hole or an electron in a wide orbital that is made of a band's own states is taken to move with that band's edge from r²SCAN to HSE06. The formation energies above include that change, which is 0.07 eV for interstitial Bi (2+, spin 1/2), 0.44 eV for interstitial Sb (5+), 0.22 eV for interstitial Sb (4+, spin 1/2), 0.44 eV for Se on Ag (3+), 0.22 eV for Se on Ag (2+, spin 1/2), 0.44 eV for Se on Sb (+), 0.07 eV for Sb on Ag (+, spin 1/2), 0.44 eV for Sb on Bi (2+) and 0.22 eV for Sb on Bi (+, spin 1/2)."]}, "run_times": {"this_property": ["Our DFT code, HSE06 single point with band energies (16 atoms, 48 k-points, bands at 9 k-points): 6.2 min on 16 vCPUs (Intel Xeon).", "Our DFT code, HSE06 single point (16 atoms, 48 k-points): 3.6 min on 16 vCPUs (Intel Xeon).", "Our DFT code, r²SCAN single point with band energies (16 atoms, 48 k-points, bands at 4 k-points): 32 s on 4 vCPUs (Intel Xeon).", "Our DFT code, r²SCAN DFPT Γ-point phonons, permittivity and Born charges with their ground state (16 atoms, 72 k-points, 7×7×7 k-mesh for the density and further k-points of its own for the field's response): 9.0 min on 16 vCPUs (Intel Xeon).", "Our DFT code, r²SCAN DFPT Γ-point phonons with their ground state (16 atoms, 6×6×6 k-mesh): 6.0 min on 16 vCPUs (Intel Xeon).", "pydefect, finite-size charge corrections, 106 runs: 2 to 4 s each on 4 vCPUs, summing to 4.8 min.", "Its runs, timed or not, include those on the perfect crystal, and any on an element, but not those behind its hull of competing phases."]}}